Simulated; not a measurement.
{"formula": "ScFe4As12", "space_group": "Im-3", "property": "Bader charges", "method": {"name": "r²SCAN, with Bader's analysis of the density", "program": "our DFT code", "known_error": "In our tests on over 100 crystals, our DFT code's and VASP's mean charges of an element differed by 0.01 e in the median, and by about 0.3 e at most, in perchlorates, where our DFT code's match a calculation with all the electrons."}, "notes": ["A Bader charge is not an oxidation state: in a salt it's usually smaller, and in an alloy it also counts how the atoms share the space.", "Our own script averages the atoms' charges, and gives any maximum of the density on a bond between two like atoms of a non-metal or metalloid to those atoms.", "Electrons between the atoms, as in an electride, count as an atom's unless the density has a maximum there.", "The remaining notes are on the crystal's structure and ground state.", "r²SCAN puts the magnetic metals Cr, Fe and Co too low in energy beside many of their compounds, so one that has been made can seem unstable, most of all where that element is among its competing phases.", "r²SCAN can give a metal moments that are too large, or that the real one lacks, and can choose the wrong order."], "caution": "The crystal's structure or ground state is in some doubt; see the notes after the results.", "values": {"mean_charges_e": {"Sc": 1.64, "Fe": 0.26, "As": -0.22}, "mean_basin_volumes_Å3": {"Sc": 12.2, "Fe": 11.0, "As": 18.8}}, "structure": {"cell": {"a": 8.265}, "sites": [["Sc", "2a", 0, 0, 0], ["Fe", "8c", 0.25, 0.25, 0.25], ["As", "24g", 0, 0.1524, 0.34]], "relaxed_in": "r²SCAN", "starting_structure": "a calculated one from the Alexandria database"}, "ground_state": {"method": "r²SCAN", "program": "our DFT code", "energy_above_hull_meV_per_atom": 65, "magnetic_order": "antiferromagnetic", "kind_of_order_is_decided_in_this_method": false}, "notes_on_the_results": {"notes": ["The remaining notes are on the crystal's structure and ground state.", "The magnetic order is undecided, since the lowest states are too close to rank with confidence."]}, "run_times": {"this_property": ["Our DFT code, r²SCAN single point with Bader charges (34 atoms, 6×6×6 k-mesh, spin-polarised): 1.9 min on 16 vCPUs (AMD EPYC)."]}}